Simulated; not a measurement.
{"formula": "Ba11In6O3", "space_group": "I4/mcm", "property": "electron–phonon coupling and superconductivity", "method": {"name": "An attempt at harmonic phonons and their coupling to the electrons by linear response in PBEsol, without spin–orbit coupling, and then at the isotropic Eliashberg equations, with an assumed μ* of 0.13, the conventional value (arXiv:cond-mat/9604124), which we take at the phonons' root mean square energy", "program": "dft", "known_error": "In our tests on 33 superconductors, which were without spin–orbit coupling, it missed the measured transition temperatures by a factor of about two on average, and 19 values of λ that are inferred from experiment by a factor of 1.4. Those runs had passed the checks that this one failed."}, "notes": ["It's in PBEsol since the DFT code's linear response in r²SCAN, as we've set it up, could have outlasted the time that we give a run."], "caution": "Some of these results are doubtful; see the notes after them.", "structure": {"cell": {"a": 15.482, "c": 11.21}, "sites": [["Ba", "4c", 0, 0, 0], ["Ba", "8h", 0.2305, 0.7305, 0], ["Ba", "16i", 0.1261, 0.1261, 0.25], ["Ba", "16l", 0.1256, 0.6256, 0.2971], ["In", "8h", 0.0656, 0.5656, 0], ["In", "16k", 0.0008, 0.7571, 0], ["O", "4a", 0, 0, 0.25], ["O", "8e", 0.25, 0.25, 0.25]], "relaxed_in": "r²SCAN", "starting_structure": "a calculated one from the Materials Project"}, "values": {"electron_phonon_coupling_lambda": null, "superconducting_temperature_K": null}, "ground_state": {"method": "r²SCAN", "program": "dft", "energy_above_hull_meV_per_atom": 0, "magnetic_order": "none"}, "notes_on_the_results": {"notes": ["No value is given. It is a semimetal or a poor metal, with a plasma energy of 1.3 eV in PBEsol, whose few carriers depend too much on the functional and the mesh.", "The run's numbers follow all the same. They may be far off.", "The DFT code relaxed the crystal again in PBEsol, where its volume is 4.9% smaller. Linear response gave its harmonic phonons and their coupling to the electrons, on a mesh that stands for a supercell 11 Å wide. The electrons' smearing of 0.4 eV, with which the phonons were calculated, can hide a weak charge-density wave. For the sums over the Fermi surface, the phonons and their coupling were interpolated onto a much denser mesh.", "Coupling: λ = 0.46, with 0.58 states per eV per atom at PBEsol's Fermi level. The phonons that couple have a logarithmic mean of 6.7 meV and a root mean square of 8.7 meV, so λ⟨ω²⟩ = 35 meV². That product goes inversely as the mass of the atoms that move, so it weighs light atoms most, and compares the strength of scattering only between crystals of like masses. The highest phonon is 35.6 meV.", "Phonons under 6.5 meV give half of λ. By wavevector, the 46% of the zone that couples most strongly gives half. The three lowest of the 120 branches give 8%. By the atoms that move, Ba gives 0.31, In gives 0.14 and O gives 0.01.", "Transition: the isotropic Eliashberg equations give 0.34 K with an assumed repulsion of μ* = 0.13 at the phonons' root mean square energy, 0.63 K with 0.10 and 0.16 K with 0.16. McMillan's formula gives 0.39 K, and Allen and Dynes's 0.39 K.", "The anisotropic equations, which let the gap vary over the Fermi surface as it can in a clean crystal, and follow the density of states away from the Fermi level, give 0.39 K. At a quarter of that temperature, the middle 90% of the states at the Fermi level have gaps of 0.042 to 0.072 meV, a spread of 54% of their mean. With a transition under 1 K, that spread is unsure, and isn't among the values.", "The coupling makes the electrons 1 + λ = 1.46 times as heavy, and with that their heat capacity over the temperature is γ = 39.73 mJ/(mol K²) per formula unit. The bands alone give a plasma energy of E = 1.3 eV and a Fermi speed of v = 0.20 × 10⁶ m/s, in the mean over directions. Without defects, the London penetration depth is then ħc√(1 + λ)/E = 177 nm. Mitrović's fit gives a superconducting gap of Δ = 0.0517 meV for the isotropic transition, and so a coherence length of ħv/(πΔ(1 + λ)) = 542 nm.", "With an eighth of the points on the mesh for the Fermi surface, λ comes out within 1%, and the transition within 0.1 K. The full mesh's density of states is within 3% of the converged one. The phonons' own mesh wasn't refined. The phonons were calculated directly at none of the wavevectors that would double the primitive cell, so an instability there could be missed."]}, "run_times": {"this_property": ["PBEsol single point (40 atoms, 2×2×2 k-mesh): 23 s on 4 vCPUs (AMD EPYC).", "PBEsol single point (40 atoms, 96 k-points): 27 s on 16 vCPUs (AMD EPYC).", "PBEsol relaxation (40 atoms, 45 k-points, 5 steps): 24 s on 16 vCPUs (AMD EPYC).", "PBEsol DFPT electron–phonon coupling with its ground state, Boltzmann resistivity and Eliashberg equations (40 atoms, 3×3×3 k-mesh, 1×1×1 q-mesh, 8×8×8 fine k- and q-mesh): 4.4 h on 60 vCPUs (Intel Xeon).", "Together these used 262 vCPU-hours."]}}